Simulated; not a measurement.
{"film": "amorphous In–Sc oxide (In:Sc = 5:1)", "defect": "one added H", "series": "Added H atoms in amorphous In–Sc oxide (In:Sc = 5:1), from site to site", "method": "Plane-wave PAW DFT in our DFT code, at the one k-point (¼, ¼, ¼) and at the film's own fixed lattice. r²SCAN found the structures, with the middle of a smooth cutoff at 330 eV in the searches and then at 540 eV. HSE06, DD-PBE0 and HISS are single points at those structures, at 510 eV. DD-PBE0 has 1/ε∞ = 0.246 of exact exchange, by the film's calculated ε∞, and HISS is a double range-separated hybrid. An even number of electrons was relaxed without spin, and then tested for a lower magnetic state in r²SCAN, but in the hybrids only at saddles with a narrow gap. \"HSE06, relaxed\" is no single point, but has each structure converged again in HSE06. At each charge DFT relaxed starting structures about the site, and for a full shell that stayed there a learned potential proposed more. The lowest form at the site was taken, which needn't be the lowest in the cell. Where hops were searched, it then settled, step by step, into any lower minimum that it reaches with its electrons kept, either over less than 0.2 eV or, if that minimum is no hop away, by a way no higher than its lowest hop. Values are for the settled form unless they say otherwise. H was searched throughout one sphere, of radius 3.5 Å about an O, so its forms lie at different places. At +1 it's a hydroxyl. At −1 it was searched as H⁻ on metal, and separately as a hydroxyl beside two electrons that metals trap within 4.2 Å of the H, and a level takes the lower of those in each method unless it says otherwise. That second search mostly began by drawing two metals together as the O between them made way, or by making room for a lone pair on any Sn, Sb or Ge. It had no learned potential, hops or settling, so how fast its form arises is unknown, and charge 0 wasn't started from it. A formation energy has the Fermi level at the conduction edge, counts O from ½O₂ and H from ½H₂ at rest, and has Kumagai and Oba's correction for a charge's images. A level (q/q′) is the Fermi level at which those charges tie. Levels are counted from the same method's conduction edge in the perfect cell, with its atoms at rest, so a negative one is in the gap and a positive one in the band. That edge is at Γ, from a 2×2×2 mesh. Electrons that spread over more than a quarter of the atoms are the band's, and give no value. Atoms' shares and charges, lengths and harmonic wavenumbers are r²SCAN's. A free energy adds the ideal gas and three modes for each atom that comes or goes, and no other change in the film's vibrations or edges. To see whether the glass itself had relaxed, each full shell's form was undone, with any missing O put back in the best of up to 25 holes. A form one hop away wasn't, and may include such a gain. It's the end of one of the lowest few hops, and others may end lower. A metal counts as bonded to O and to H within 2.65 and 2.45 Å for In and 2.7 and 2.5 Å for Sc. A bond to O is broken or made if it passes that by 0.15 Å on both sides. Coordinates are in Å from the O, the vacant site, the H or the middle of two H.", "film's_making": "The film is modelled by 6 cubic and periodic cells of 150 atoms, with no surface and no hydrogen of their own. They're fully oxidised (In at +3, Sc at +3), so no cation dopes them, and they have no carriers. A learned potential cooled each from a melt, at 30 K/ps from 1,900 to 700 K, at no pressure. Its cations began mixed at random, and cells so small can't show whether they would separate. 2 more of this film's cells were dropped for beginning to crystallise. r²SCAN relaxed the cells to zero pressure, though a cube keeps a shear stress, mostly of 1 to 2 GPa, and aged them: it put a vacancy (neutral, and +2) or a proton at each O, or a hydride beside each metal atom, relaxed, undid that and relaxed again, and kept forms that were over 0.04 eV lower with no O–O or metal–metal bond. A wider search can still find lower ones. A sputtered or ALD film isn't made so, and its structure may differ.", "known_errors": "A random sample of defects was repeated, across some tens of amorphous oxides of In or Sn with various other cations. At the same structures, 34 r²SCAN levels differed in VASP by 0.03 eV, and 70 formation energies by 0.05 (root mean squares; 2 and 4% of the gap). From each method's conduction edge, 136 levels lay on average 0.53 eV higher in r²SCAN than in the RPA with G₀W₀'s edge, and 0.38 higher in HSE06 (20 and 14% of G₀W₀'s gap). DD-PBE0's and HISS's differed from the RPA's by 2 and 4% of it (root mean squares), though their gaps are 19 and 23% wider. None of those was a one-electron level, or that of a hydroxyl's own search. At 16 sites in ten oxides with other cations than In, Ga and Zn, about 50% more starts were added to r²SCAN's search for a hydroxyl at −1. Fourteen kept their energy within 0.05 eV. One came out 0.09 eV higher, and one 0.74 lower, which lowers its level by about a third of r²SCAN's gap. The following tests are of the same methods in amorphous In–Ga–Zn oxides. At 34 sites r²SCAN's search was repeated with twice the effort and another seed. Of their 60 forms, 49 kept their energy within 0.05 eV. Seven came out lower, by up to 0.4 eV (about 30% of r²SCAN's gap), and four higher, by up to 0.75. Forms in five compositions were relaxed again in cells eight times as large, in r²SCAN at the lower cutoff and with no new search. Some bare vacancies then gave their electrons to the band, and fell by 0.4 to 1.5 eV (30% of r²SCAN's gap or more), so the small cell can hold forms that a film wouldn't. They were all three neutral ones whose filled level lay within 0.3 eV of the conduction edge, three of 13 from there to 0.7, and seven of nine at +1 within 0.6, but none of 13 deeper forms. With electrons kept at the defect, 39 levels moved by 0.05 eV (root mean square; 4% of that gap), and 81 formation energies by 0.06, but 20 others, in which more than five atoms move over 0.5 Å, by 0.18 (15%). Those tests were made before the hydroxyl was searched at −1. With about twice the starts its energy stayed within 0.05 eV at 17 of 24 sites, fell at six, by up to 0.3 eV (about 25% of r²SCAN's gap), and rose at one, by 0.4. A site then also starts from the whole cell's other minima, which lowered about one in eight, by a median of 0.3 eV and up to 1.2. Others may be missed by as much. In cells eight times as large, 20 forms with two electrons trapped beside one H were relaxed again too. Five of the nine whose filled level lay over r²SCAN's conduction edge or within 0.3 eV of it gave them to the band, but none of 11 deeper ones. With their electrons kept, their levels moved by 0.05 eV (root mean square; 3% of r²SCAN's gap). With the hydroxyl, 13 r²SCAN levels differed in VASP by 0.02 eV (2% of the gap), and 11 lay on average 0.57 eV over the RPA's, HSE06's 0.36 over, DD-PBE0's 0.04 under and HISS's 0.06 over (19, 12, 1 and 2% of G₀W₀'s gap). The correction for images puts its whole charge at the H, which by a model of two point charges lowers its level by about 0.02 eV.", "lab_check": "Nothing that this method gives for defects in this film has been checked against measurements. Against six measured amorphous oxides with Sn or Mg, HSE06's gaps were on average 31% too narrow, and HISS's and DD-PBE0's 12 and 15% off (root mean squares). What follows is of the same method in oxides of In, Ga and Zn alone. We found no measured thermodynamic level or formation energy of this defect in an amorphous film, so those and their trends with composition are unchecked. r²SCAN and HSE06 make H a shallow donor in crystalline ZnO, In₂O₃ and β-Ga₂O₃, as H or muonium is observed to be, while DD-PBE0 and HISS put its (+1/−1) level 0.3 eV under β-Ga₂O₃'s conduction edge. In dense amorphous InGaZnO₄ each method makes the lowest H⁺ stabler than the lowest H⁻ up to the conduction edge, in all eight cells, and in HSE06 no neutral atom was stable at any of 58 sites, as measured carriers and muons imply. A hydroxyl beside two trapped electrons, which was searched after that check, is stabler than the cell's lowest H⁺ at the edge in one of them in DD-PBE0 and HISS, and in none in r²SCAN or HSE06. With no bar set, H⁻'s filled level there (at the 50 or so sites where it stood out from the valence band) was on average 27% shallower in HSE06 than a measured state that grows with H but may be OH's, and 3 to 6% deeper in HISS and DD-PBE0. Five of hydrogen's harmonic wavenumbers in crystalline ZnO and In₂O₃ were 5.3% from measured ones in r²SCAN (root mean square, with the stretches' anharmonicity taken out), which just misses our bar of 5%. HSE06's gap of amorphous InGaZnO₄ is 21% under measured ones, and DD-PBE0's and HISS's are 8 to 9% over.", "cell": {"atoms": "In50 Sc10 O90", "side_Å": 12.56, "film's_density_g/cm³": 6.45}, "site": "cell 5, site 82, an O that was chosen at random, apart from its cell's others", "cell's_gap_eV": {"r²SCAN": 1.55, "HSE06": 2.47, "DD-PBE0": 3.13, "HISS": 3.33, "HSE06, relaxed": 2.5}, "calculated_static_permittivity_in_the_correction": 18.0, "charges": [{"charge": "+1", "starting_structures": "55, of which 8 went to another place or bonding", "hydrogen_is": "a hydroxyl", "hydrogen": [{"nearest_O_Å": 0.977, "next_O_Å": 2.14, "between_those_O_Å": 3.04, "nearest_O's_metals": "In at 2.17 Å (5 O), In at 2.25 Å (6 O), Sc at 2.39 Å (7 O)", "Bader_charge_e": 0.6}], "from_the_chosen_site_Å": 2.88, "film's_change": {"furthest_move": "O by 0.49 Å"}, "atoms_within_3.5_Å_xyz": "H 0.00 0.00 0.00; O -0.06 -0.82 -0.53; O -0.53 1.22 1.68; In -2.23 -1.37 -0.33; In 0.02 -0.73 -2.70; O -2.56 0.96 -0.63; O 0.69 -1.97 2.01; O -2.29 -0.78 1.69; Sc 1.15 -2.75 0.19; In 0.57 2.82 1.02; Sc -0.07 -0.22 3.08; O -0.11 2.98 -0.94; O 2.50 1.83 0.44; O 2.88 -1.54 0.08; Sc -2.63 1.27 1.62; O 2.21 -0.33 -2.54; In 3.30 0.26 -0.83", "H's_wavenumbers_cm⁻¹": [3540, 865, 830], "formation_energy_eV": {"r²SCAN": -1.08, "HSE06": -0.9, "DD-PBE0": -0.61, "HISS": -0.56, "HSE06, relaxed": -0.87}, "of_which_the_images'_correction_in_r²SCAN_eV": 0.09, "to_add_for_a_free_energy_eV": {"for its H, against 0.05 bar of H₂": {"100 °C": 0.44}}}, {"charge": "0", "searched_without": "any start from the hydroxyl beside trapped electrons, which with one electron may be a form too, and the lowest", "starting_structures": "2, of which 1 trapped their charge elsewhere in the film and 1 gave electrons to the conduction band", "no_form": "r²SCAN found none here, and the hybrids weren't tried."}, {"charge": "−1", "searched_as": "H⁻ on metal", "starting_structures": "45, of which 12 went to another place or bonding and 12 gave electrons to the conduction band", "hydrogen_is": "H on metal", "hydrogen": [{"nearest_O_Å": 2.677, "its_metals": "In at 1.80 Å (4 O), In at 2.34 Å (6 O)", "Bader_charge_e": -0.42}], "from_the_chosen_site_Å": 3.39, "film's_change": {"furthest_move": "O by 1.98 Å", "move_over_0.5_Å": "2 O and 1 Sc", "bonds_broken": "2 In–O", "bonds_made": "5 In–O and 1 Sc–O"}, "atoms_within_3.5_Å_xyz": "H 0.00 0.00 0.00; In 0.19 -0.42 -1.74; In -2.01 -1.09 0.50; O -0.37 -2.65 0.06; O -2.41 1.33 0.24; O -2.01 -0.87 -1.70; O 2.42 -0.02 -1.70; O -0.45 1.65 2.66; O 0.36 1.36 -2.83; O -2.10 -0.45 2.50; Sc 1.37 -2.80 1.10; O 0.83 -1.67 2.79; O 2.97 -1.32 0.94; In 3.39 0.52 0.08; O 0.01 3.47 -0.07; In -1.61 2.86 -1.14", "H's_wavenumbers_cm⁻¹": [1515, 692, 618], "highest_filled_Kohn–Sham_level_with_over_8%_on_H,_where_near_or_over_the_valence_edge_eV": {"HISS": -3.37}, "formation_energy_eV": {"r²SCAN": 1.58, "HSE06": 1.53, "DD-PBE0": 1.22, "HISS": 1.19, "HSE06, relaxed": 1.49}, "of_which_the_images'_correction_in_r²SCAN_eV": 0.06, "to_add_for_a_free_energy_eV": {"for its H, against 0.05 bar of H₂": {"100 °C": 0.29}}}, {"charge": "−1", "searched_as": "a hydroxyl beside two trapped electrons", "starting_structures": "82, of which 39 gave electrons to the conduction band, 10 went to another place or bonding and 9 trapped their charge elsewhere in the film", "hydrogen_is": "a hydroxyl", "hydrogen": [{"nearest_O_Å": 0.986, "next_O_Å": 2.02, "between_those_O_Å": 2.94, "nearest_O's_metals": "In at 2.16 Å (5 O), In at 2.28 Å (5 O), Sc at 2.33 Å (6 O)", "Bader_charge_e": 0.6}], "trapped_electrons": {"of_the_highest_filled_level": "In with 3 O has 30% (and gains 0.89 e)"}, "from_the_chosen_site_Å": 2.72, "film's_change": {"furthest_move": "O by 1.12 Å", "move_over_0.5_Å": "1 O", "bonds_broken": "2 In–O"}, "atoms_within_3.5_Å_xyz": "H 0.00 0.00 0.00; O 0.70 0.69 0.11; O -1.19 -1.24 -1.06; In 2.13 -0.01 -1.36; O -1.79 1.21 1.44; O 1.77 -1.85 -0.47; In -0.54 2.57 0.51; O -0.51 -2.17 1.50; Sc -1.28 -0.43 2.61; Sc -0.06 -2.93 -0.41; O 0.83 -0.40 2.83; Sc 2.03 1.19 1.95; In 1.68 -2.09 1.81; O 1.06 -0.61 -3.08; O -1.36 2.83 -1.38; In -1.14 -1.00 -3.12", "H's_wavenumbers_cm⁻¹": [3366, 1056, 764], "trapped_electrons'_Kohn–Sham_level_eV": {"r²SCAN": -0.01, "HSE06": -0.42, "DD-PBE0": -1.03, "HISS": -0.76, "HSE06, relaxed": -0.55}, "formation_energy_eV": {"r²SCAN": 1.15, "HSE06": 0.96, "DD-PBE0": 0.67, "HISS": 0.79, "HSE06, relaxed": 0.91}, "of_which_the_images'_correction_in_r²SCAN_eV": 0.06, "to_add_for_a_free_energy_eV": {"for its H, against 0.05 bar of H₂": {"100 °C": 0.44}}, "relaxed_at_+1,_in_r²SCAN_at_the_lower_cutoff": {"over_the_form_given_at_+1_eV": 1.03, "film's_furthest_atom_from_its_first_place_Å": 0.82}}], "level_(+1/−1)_from_the_conduction_edge_eV": {"r²SCAN": 1.11, "HSE06": 0.93, "DD-PBE0": 0.64, "HISS": 0.67, "HSE06, relaxed": 0.89}, "that_level_with_each_form_at_−1_eV": {"searched as H⁻ on metal": {"r²SCAN": 1.33, "HSE06": 1.21, "DD-PBE0": 0.91, "HISS": 0.87, "HSE06, relaxed": 1.18}, "searched as a hydroxyl beside two trapped electrons": {"r²SCAN": 1.11, "HSE06": 0.93, "DD-PBE0": 0.64, "HISS": 0.67, "HSE06, relaxed": 0.89}}, "stable_charge_at_the_conduction_edge,_before_any_hop": {"r²SCAN": "+1", "HSE06": "+1", "DD-PBE0": "+1", "HISS": "+1", "HSE06, relaxed": "+1"}, "those_methods_agree_on_it": true, "repeats": [{"method": "Exact exchange with RPA correlation in our DFT code, on r²SCAN's orbitals, with a screening cutoff of 200 eV and at the same k-point and structures. The program warns of so coarse a mesh, but in one InGaZnO₄ cell a 2×2×2 one moved a level and two barriers by under 0.01 eV (about 1% of a barrier). The gap and the edge are G₀W₀'s, on r²SCAN, with a 2×2×2 mesh and a screening cutoff of 100 eV, and the images' correction is r²SCAN's.", "cell's_gap_eV": 2.69, "level_(+1/−1)_with_the_first_form_at_−1,_from_the_conduction_edge_eV": 0.81}], "notes": ["In the second form at −1, in r²SCAN, the highest filled level lies over the conduction edge or within 0.3 eV of it, so in a larger cell the band may take its electrons."], "note_on_the_runs": "A run of rough relaxations has up to four, with the time of all and the steps of the longest.", "run_times": ["rough r²SCAN relaxations of a search, in our DFT code, 54 runs (150 to 151 atoms): 55 to 1,914 s each on 4 vCPUs (AMD EPYC, Intel Xeon).", "relaxations with a learned potential, and not DFT, 2 runs (151 atoms): 3 to 5 s each on one shared H100.", "r²SCAN relaxation and single point, in our DFT code, 4 runs (150 to 151 atoms): 196 to 273 s each on 8 vCPUs (AMD EPYC, Intel Xeon).", "single points in HSE06, DD-PBE0, HISS, with the search for lower states, in our DFT code, 4 runs (150 to 151 atoms): 827 to 1,344 s each on 16 vCPUs (AMD EPYC, Intel Xeon).", "HSE06 relaxation and single point, in our DFT code, 4 runs (150 to 151 atoms): 433 to 812 s each on 16 vCPUs (AMD EPYC, Intel Xeon).", "r²SCAN force constants by finite differences, in our DFT code, 3 runs (151 atoms): 296 to 763 s each on 8 vCPUs (Intel Xeon).", "the molecule H₂ in each method, in our DFT code (2 atoms): 141 s on 8 vCPUs (AMD EPYC).", "single point with r²SCAN, then GW, in our DFT code (150 atoms): 39 s on one H100.", "single point with r²SCAN, then the RPA, in our DFT code, 2 runs (151 atoms): 78 to 80 s each on one H100.", "single points in r²SCAN, HSE06, DD-PBE0, HISS, with the search for lower states, in our DFT code (150 atoms): 1,835 s on 32 vCPUs (AMD EPYC).", "single points in HSE06, with the search for lower states, in our DFT code (150 atoms): 34 s on one H100."]}